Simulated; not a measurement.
{"formula": "CaSO4·2H2O", "space_group": "C2/c", "property": "Seebeck coefficient against doping and temperature", "of": {"carriers": "electrons"}, "method": {"name": "Boltzmann equation at a constant relaxation time, on HSE06's bands with spin–orbit coupling, as our own script fitted them to its levels and r²SCAN's", "program": "The DFT code and BoltzTraP2 26.3.1", "known_error": "In our only tests with gaps over 1 eV in r²SCAN, on three oxides and TiCoSb, whose gaps reach 2.2 eV, it fell short of all 14 measured coefficients, typically by a third."}, "notes": ["BoltzTraP2 interpolated the bands from 131 k-points that symmetry leaves distinct, and misses further points near the edges by about 2 meV.", "Each mass is that of one parabolic band with as many electrons and the same conductivity or Seebeck coefficient.", "The values without an axis are for grains of all orientations side by side. In so low a symmetry the axes are the conductivity's principal ones, which are found anew at each doping and temperature.", "While one sign of carrier conducts, the coefficient depends on how the relaxation time changes with energy, and not on its length. The second set of values has scattering in proportion to the density of states, which in doped crystals missed measurements by more, nearly always falling short, and sometimes had the wrong sign.", "The highest power factor is sought among the dopings of 10¹⁷ to 10²¹ per cm³ that give the coefficient the carriers' own sign, and leave the Fermi level within 0.5 eV of the gap.", "Doping only moves the Fermi level in the static crystal's bands, which is crude at 10²¹ per cm³. Phonon drag and polarons are left out, and whether the crystal can be so doped or so heated isn't calculated.", "The remaining notes are on the crystal's structure and ground state.", "The gap in r²SCAN+rVV10 is typically 20 to 30% too narrow, by our tests."], "caution": "Some of these results are doubtful; see the notes after them.", "values": {"net_doping_per_cm3": [1e+18, 1e+19, 1e+20, 1e+21], "seebeck_coefficient_microvolt_per_K": {"300 K": [-413, -222, -73, null], "600 K": [-503, -308, -131, null], "900 K": [-557, -360, -174, null]}, "seebeck_coefficient_with_scattering_by_density_of_states_microvolt_per_K": {"300 K": [-364, -178, -48, null], "600 K": [-455, -261, -94, null], "900 K": [-507, -311, -130, null]}, "seebeck_coefficient_by_axis_microvolt_per_K": {"best conducting": {"300 K": [-413, -222, -73, null], "600 K": [-504, -308, -132, null], "900 K": [-557, -360, -175, null]}, "second": {"300 K": [-413, -222, -73, null], "600 K": [-503, -307, -130, null], "900 K": [-556, -359, -173, null]}, "third": {"300 K": [-413, -222, -73, null], "600 K": [-504, -308, -131, null], "900 K": [-557, -360, -174, null]}}, "conductivity_over_relaxation_time_1e18_per_ohm_m_s": {"300 K": [0.052, 0.52, 5.0, null], "600 K": [0.05, 0.5, 4.9, null], "900 K": [0.049, 0.49, 4.8, null]}, "conductivity_over_relaxation_time_by_axis_1e18_per_ohm_m_s": {"best conducting": {"300 K": [0.053, 0.53, 5.1, null], "600 K": [0.052, 0.52, 5.0, null], "900 K": [0.051, 0.5, 4.9, null]}, "second": {"300 K": [0.052, 0.52, 5.0, null], "600 K": [0.051, 0.51, 4.9, null], "900 K": [0.049, 0.49, 4.8, null]}, "third": {"300 K": [0.05, 0.5, 4.8, null], "600 K": [0.049, 0.49, 4.7, null], "900 K": [0.047, 0.47, 4.6, null]}}, "fermi_level_above_the_conduction_band_bottom_eV": {"300 K": [-0.06, 0.01, 0.14, null], "600 K": [-0.17, -0.05, 0.12, null], "900 K": [-0.31, -0.12, 0.1, null]}, "conductivity_mass_in_electron_masses": {"300 K": [0.54, 0.55, 0.57, null], "600 K": [0.56, 0.56, 0.58, null], "900 K": [0.57, 0.58, 0.59, null]}, "seebeck_mass_in_electron_masses": {"300 K": [0.54, 0.54, 0.54, null], "600 K": [0.54, 0.54, 0.55, null], "900 K": [0.54, 0.54, 0.55, null]}, "highest_power_factor_over_relaxation_time_1e10_W_per_m_K2_s": {"300 K": 3.0, "600 K": 8.4, "900 K": 15}, "doping_at_that_power_factor_per_cm3": {"300 K": 4e+19, "600 K": 1e+20, "900 K": 2e+20}, "seebeck_coefficient_at_that_power_factor_microvolt_per_K": {"300 K": -130, "600 K": -131, "900 K": -137}, "gap_of_these_bands_eV": 7.88}, "structure": {"cell": {"a": 6.224, "b": 15.019, "c": 5.647, "beta": 115.06}, "sites": [["Ca", "4e", 0, 0.1681, 0.25], ["H", "8f", 0.2366, 0.4133, 0.244], ["H", "8f", 0.2492, 0.0024, 0.5886], ["S", "4e", 0, 0.6731, 0.25], ["O", "8f", 0.0866, 0.2712, 0.5929], ["O", "8f", 0.2036, 0.3827, 0.9205], ["O", "8f", 0.2195, 0.0662, 0.5775]], "relaxed_in": "r²SCAN+rVV10", "starting_structure": "a measured one from the Crystallography Open Database"}, "ground_state": {"method": "r²SCAN+rVV10", "program": "dft", "energy_above_hull_meV_per_atom": 2, "magnetic_order": "none"}, "notes_on_the_results": {"notes": ["The bands are r²SCAN's, corrected by a fit to HSE06's own levels at 51 k-points. Near the edges the fit misses a point that is left out of it by about 8 meV, on average.", "The bands have a gap of 7.88 eV, against a gap of 6.66 eV in r²SCAN with spin–orbit coupling.", "Within 0.3 eV of their bottom, the conduction bands have minima at Γ (one valley). Near the valence band's top the fit misses one of HSE06's own levels by 47 meV.", "A null Seebeck coefficient at one doping is where the Fermi level would lie over 0.5 eV beyond the gap, which wasn't calculated.", "The remaining notes are on the crystal's structure and ground state.", "Learned potentials relaxed some other structures of this formula and put them higher, and DFT didn't calculate them, so one may still be lower."]}, "run_times": {"this_property": ["r²SCAN single point (24 atoms, 40 k-points): 8 s on 4 vCPUs (AMD EPYC).", "r²SCAN single point (24 atoms, 192 k-points): 7 s on 16 vCPUs (AMD EPYC).", "r²SCAN single point with band energies, 2 runs (24 atoms, 40 k-points): 7 s (bands at 29 k-points) and 8 s (bands at 97 k-points) on 16 vCPUs (AMD EPYC).", "r²SCAN+SOC single point with band energies, 4 runs (24 atoms, 40 k-points): from 20 s (bands at 9 k-points) to 42 s (bands at 70 k-points) on 16 vCPUs (Intel Xeon), summing to 2.1 min.", "Gaussian-process model of a hybrid's correction to the bands, 4 runs: 1 to 2 s each on 4 vCPUs (AMD EPYC), summing to 7 s.", "HSE06+SOC single point with band energies, 3 runs (24 atoms, 20 k-points, light settings): from 62 s (bands at 12 k-points) to 2.4 min (bands at 18 k-points) on 16 vCPUs, summing to 5.7 min.", "BoltzTraP2, band interpolation and Boltzmann transport (24 atoms, 11 bands, 131 irreducible k-points): 8 s on 4 vCPUs (AMD EPYC).", "BoltzTraP2, band interpolation and search for valleys (24 atoms, 11 bands, 131 irreducible k-points): 4 s on 4 vCPUs (AMD EPYC).", "Together these used 2.2 vCPU-hours."]}}